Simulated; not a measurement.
{"formula": "ScNpO4", "space_group": "Cmmm", "property": "magnetic ground state among collinear orders", "method": {"name": "r²SCAN", "program": "dft", "known_error": "On compounds of Ce, Yb and the actinides in our tests, it told rightly whether a magnet has a net moment or is an antiferromagnet in 29 of 41, and gave moments to 30 of 43 that have no magnetic order."}, "notes": ["The moments are spins alone, and a site's is that within a sphere whose radius is about 0.4 of its atom's shortest bond.", "A label such as O1 counts that element's sites, in the structure's order.", "The values with spin–orbit coupling rest on a further run, with no atom moved and the spins started along c. All the others leave it out. A small change in an actinide's spin doesn't show that the coupling matters little.", "A partly filled 5f shell has several states in r²SCAN, and a calculation can end in one that is up to 0.1 eV per atom above the lowest, with another gap and another ranking of the magnetic orders.", "The moments on neptunium are the spins alone, without the orbital moment, which opposes the spin and is usually as large or larger. The real moments on neptunium, and their order, may be quite different, or they may vanish.", "r²SCAN puts the filled 5f levels of neptunium too high and the empty ones too low, so the real gap may be much wider than r²SCAN's, as it was by 1.5 to 2 eV in our tests of three dioxides.", "With spin–orbit coupling a gap in r²SCAN is usually too narrow, so it needn't be nearer the real one than the gap without."], "caution": "Some of these results are doubtful; see the notes after them.", "structure": {"cell": {"a": 6.733, "b": 6.845, "c": 3.452}, "sites": [["Sc", "2a", 0, 0, 0], ["Np", "2c", 0.5, 0, 0.5], ["O", "4h", 0.1952, 0, 0.5], ["O", "4i", 0, 0.3031, 0]], "relaxed_in": "r²SCAN", "starting_structure": "a calculated one from the Alexandria database"}, "values": {"magnetic_order": "antiferromagnetic", "kind_of_order_is_decided_in_this_method": true, "net_moment_μB_per_formula_unit": 0.0, "site_moments_μB": {"Np": [1.79, -1.79], "O1": [0.07, -0.07], "O2": [0.03, -0.03]}, "with_spin_orbit": {"sizes_of_spin_moments_μB": {"Np": 1.65}}, "without_it_on_the_same_k_points": {"sizes_of_spin_moments_μB": {"Np": 1.79}}, "list_of_orders_from_another_structure_or_filling": [{"order": "the ground state's order (spins opposed in none of the Np–Np pairs at 3.43 Å, half at 4.81 Å and all at 6.75 Å)", "energy_meV_per_magnetic_atom": -109}, {"order": "spins opposed in all of the Np–Np pairs at 3.43 Å, half at 4.81 Å and all at 6.75 Å", "energy_meV_per_magnetic_atom": -78}, {"order": "spins opposed in all of the Np–Np pairs at 3.43 Å, all at 4.81 Å and none at 6.75 Å", "energy_meV_per_magnetic_atom": -6.9}, {"order": "spins opposed in all of the Np–Np pairs at 3.43 Å, none at 4.81 Å and none at 6.75 Å", "energy_meV_per_magnetic_atom": -5.7}, {"order": "parallel spins", "energy_meV_per_magnetic_atom": 0}]}, "ground_state": {"method": "r²SCAN", "program": "dft", "energy_above_hull_meV_per_atom": 45}, "notes_on_the_results": {"notes": ["By their coarse meshes of k-points, the list's energies can be several meV off.", "Spins are parallel out to 3.45 Å, and opposed in half of the Np–Np pairs at 4.80 Å and in half at 5.91 Å. The spins form alternating (110) layers, 4.8 Å apart.", "This is the lowest state found from nine collinear starts. The list's distances and energies, per Np, are from rougher runs with fewer k-points, on the structure to which parallel spins first relaxed. With the two compared states relaxed and with the full k-points, this state lies 2.2 meV per Np below parallel spins. The list leaves out further states, from +0.7 up. In the list, the state at 0 is a metal.", "Parallel spins gain 113 meV per Np by a distortion that changes the crystal's symmetry, to which an opposed order led, and the comparison allows for that. Much of that gain may come from another filling of the f orbitals, and not from the atoms' moves.", "In its magnetic order, a distortion strains the crystal by up to 1.0% and shifts atoms by up to 0.05 Å, which is averaged out in the structure that is given.", "The list is from before parallel spins gained 113 meV per Np, so its differences hold much of that gain, and aren't couplings of the spins."]}}